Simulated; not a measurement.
{"formula": "Na2BaVSe4", "space_group": "I-42m", "property": "electric field gradients and quadrupole couplings", "method": {"name": "r²SCAN+rVV10", "program": "dft", "known_error": "In our tests on 74 crystals, none a known magnet or with a U, 83 quadrupole couplings lay typically 10% from the measured ones, but small ones can be far off, and in four salts with nearly degenerate d orbitals Fe's Mössbauer splittings were mostly 1.6 to 3 times too large."}, "notes": ["The gradients are for atoms at rest. Vzz is the tensor's principal value of largest size. A coupling is the size of eQVzz/h, for the isotope's tabulated quadrupole moment Q (Stone, IAEA, INDC(NDS)-0833, 2021).", "The gradients are those of the magnetic state, whose order, uneven filling of the orbitals or slight distortion can give a site a gradient or an asymmetry that the structure's symmetry forbids. Where it makes a site's atoms differ, the largest is given. An NQR line leaves out the hyperfine field of that order, which would split it.", "The remaining notes are on the crystal's structure and ground state.", "Without a U, r²SCAN+rVV10 can turn an insulating sulfide or selenide with moments into a metal, as r²SCAN did GaV₄S₈ in our tests, though most such metals had no gap in HSE06 either.", "r²SCAN+rVV10 can give a metal moments that are too large, or that the real one lacks, and can choose the wrong order."], "caution": "Some of these results are doubtful; see the notes after them.", "values": {"sites": {"Na": {"Vzz_1e21_V_per_m2": 1.62, "asymmetry": 0.0, "Vzz_axis": "along c", "isotope": "23Na", "quadrupole_coupling_size_MHz": 4.08, "highest_NQR_line_MHz": 2.04}, "Ba": {"Vzz_1e21_V_per_m2": -5.97, "asymmetry": 0.0, "isotope": "137Ba", "quadrupole_coupling_size_MHz": 34.1, "highest_NQR_line_MHz": 17.0}, "V": {"Vzz_1e21_V_per_m2": -4.89, "asymmetry": 0.0, "isotope": "51V", "quadrupole_coupling_size_MHz": 6.14, "highest_NQR_line_MHz": 1.32}, "Se": {"Vzz_1e21_V_per_m2": 4.14, "asymmetry": 0.31}}}, "structure": {"cell": {"a": 7.429, "c": 8.095}, "sites": [["Na", "4d", 0, 0.5, 0.25], ["Ba", "2a", 0, 0, 0], ["V", "2b", 0, 0, 0.5], ["Se", "8i", 0.1882, 0.1882, 0.344]], "relaxed_in": "r²SCAN+rVV10", "starting_structure": "a calculated one from the Alexandria database"}, "ground_state": {"method": "r²SCAN+rVV10", "program": "dft", "energy_above_hull_meV_per_atom": 62, "magnetic_order": "ferromagnetic", "kind_of_order_is_decided_in_this_method": false}, "notes_on_the_results": {"notes": ["At Ba, V and Se, a coarser mesh of k-points may change the gradient by up to a quarter, or by 0.04 × 10²¹ V/m² where it is small.", "The remaining notes are on the crystal's structure and ground state.", "The magnetic order is undecided, since the lowest states are too close to rank with confidence.", "The gap depends on the order: in r²SCAN+rVV10 and on the same k-points, another state, with opposed spins and no net moment, has a gap of 0.27 eV.", "The V ions lie on a symmetry axis and, by a rough count from the net moment, may have their d level partly filled, and no run started from a Jahn–Teller distortion that alternates from ion to ion. So r²SCAN+rVV10 could have missed a gap that needs such a distortion, or an order of the orbitals or charges."]}, "run_times": {"this_property": ["r²SCAN+rVV10 single point with electric field gradients, 2 runs (8 atoms, spin-polarised): 50 s (2,000 k-points) and 51 s (864 k-points) on 16 vCPUs."]}}